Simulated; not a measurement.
{"material": "amorphous Al₆₃Y₂₀Zr₁₇ oxide", "family": "amorphous high-κ oxides", "design": {"base": "Al", "second": "Y", "second_percent": 20, "third": "Zr", "third_percent": 17, "fourth": null, "fourth_percent": 0, "nitrogen": 0}, "nominal_atomic_percent": {"Al": 24.37, "O": 61.32, "Y": 7.74, "Zr": 6.58}, "method": "One cell of this glass, which learned potentials quenched from the melt and DFT then relaxed. One cell's values scatter about the glass's. Springs kept the hot anions from pairing. So fast a quench leaves more disorder than a real glass has, and the composition may really crystallise or unmix. VASP then calculated the cells in r²SCAN+rVV10 at one k-point, without spin. A cell counts as relaxed if no force is over 0.15 eV/Å. A learned potential proposes how the ions follow a strain or a field, and directions in which it slides are pinned. That can leave one cell's modulus a fifth too high. The moduli are Voigt's averages, an upper bound. Neighbours are counted within 1.32 times the cation's usual distance to its three nearest anions, and their means are over the cations. The mean bond length averages each kind of bond's median. The formation energy is from the elements' crystals and molecules, whose runs had their own cutoff and k-meshes, with no correction. The electrons' responses are plain r²SCAN's. The spectrum is of independent electrons on a finer mesh, with the empty bands raised by HSE06's shift. Tauc's line is fitted where α is 30,000 to 200,000 per cm, and no gap is given where it ends well below the cells' lowest transitions. The index is at 633 nm, from ε∞ in a finite field, with that spectrum's dispersion.", "check_against_measurements": {"summary": "Against measurements on dense films and bulk glasses of oxides and oxynitrides, this method's mean error, and its root-mean-square error in a change, were: density 1% low and 5% (45 cases); Young's modulus 18% low and 21% (29 cases); index 1% high and 3% (34 cases); dielectric constant κ 3% low and 37% (76 cases); Tauc gap 13% low and 23% (31 cases, and 1 with no value). Over amorphous materials of all sorts, they were 1% high and 2% for 50 bond lengths, and 1% high and 13% for 53 coordination numbers. No formation energy or thermal conductivity was compared.", "properties": {"density": {"bar": "met", "least_change_taken_as_resolved": "12%"}, "Young's modulus": {"bar": "missed, with an error in a change of 21% (23% among films), against a bar of 11% and 64% for predicting no change", "least_change_taken_as_resolved": "26%"}, "refractive index": {"bar": "missed, with an error in a change of 4.1% among films, against a bar of 3.5% and 19% for predicting no change", "least_change_taken_as_resolved": "7%"}, "dielectric constant κ": {"bar": "missed, with an error in a change of 37% (45% among films), against a bar of 15% and 90% for predicting no change", "least_change_taken_as_resolved": "57%"}, "Tauc gap": {"bar": "missed, with an error in a change of 23%, against a bar of 9% and 39% for predicting no change", "least_change_taken_as_resolved": "26%"}, "mean bond length": {"bar": "missed, with an error in a change of 2.7% among films, against a bar of 2% and 22% for predicting no change", "least_change_taken_as_resolved": "4%"}, "mean coordination number": {"bar": "missed, with an error in a change of 13% (15% among films), against a bar of 10% and 69% for predicting no change", "least_change_taken_as_resolved": "17%"}}}, "atoms_in_the_cell": {"Al": 25, "O": 62, "Y": 7, "Zr": 7}, "density_g_per_cm3": 4.046, "youngs_modulus_gpa": 137.715, "mean_coordination": 5.205, "mean_bond_length_angstrom": 1.991, "formation_energy_ev_per_atom": -3.439, "bulk_modulus_gpa": 123.161, "shear_modulus_gpa": 52.417, "failures": [], "structure_from_the_learned_potential": {"cubic_cell_side_angstrom": 10.635, "positions_angstrom": {"Al": [[7.618, 6.072, 4.338], [3.566, 5.583, 5.934], [7.429, 10.276, 10.592], [8.204, 3.588, 0.211], [4.846, 7.793, 4.411], [5.288, 10.239, 5.878], [2.375, 0.511, 6.678], [3.55, 9.76, 2.453], [10.303, 9.204, 0.002], [0.719, 9.973, 2.68], [0.71, 5.537, 6.375], [2.604, 8.663, 8.634], [2.762, 5.456, 8.933], [9.809, 4.861, 2.345], [6.132, 4.289, 6.318], [0.913, 3.755, 0.066], [6.473, 10.289, 2.966], [9.331, 1.501, 1.831], [4.573, 0.474, 8.65], [9.418, 1.098, 9.667], [3.133, 2.601, 9.404], [8.312, 7.558, 1.997], [2.034, 1.848, 2.01], [5.924, 4.452, 9.216], [0.407, 2.68, 7.655]], "O": [[2.182, 9.491, 3.525], [1.541, 5.439, 10.229], [4.005, 4.226, 9.178], [3.589, 4.088, 5.07], [7.961, 4.479, 9.324], [5.781, 0.298, 7.412], [1.093, 1.646, 6.342], [4.069, 9.511, 9.086], [3.519, 8.682, 1.076], [10.568, 4.072, 6.733], [1.436, 3.229, 8.952], [3.776, 0.569, 5.498], [8.696, 2.32, 5.469], [3.327, 6.848, 4.673], [7.62, 1.031, 9.51], [0.46, 1.036, 2.285], [4.645, 1.693, 9.874], [3.086, 1.29, 8.086], [8.483, 0.69, 3.236], [7.166, 4.511, 3.305], [2.308, 5.59, 7.194], [2.322, 2.637, 0.474], [6.909, 6.798, 1.099], [7.964, 7.703, 5.227], [9.035, 6.333, 3.144], [5.173, 8.48, 6.02], [6.179, 4.084, 0.359], [5.111, 5.701, 6.664], [5.822, 1.384, 3.253], [10.289, 9.109, 3.727], [5.965, 2.875, 5.273], [6.23, 3.398, 7.814], [0.764, 4.253, 1.802], [5.939, 6.6, 3.753], [4.941, 9.275, 3.409], [6.164, 10.446, 1.164], [3.922, 6.092, 1.432], [9.47, 3.231, 3.057], [10.152, 10.167, 9.154], [9.014, 5.059, 0.803], [3.487, 0.859, 2.174], [6.193, 6.283, 9.12], [9.594, 1.948, 8.169], [1.376, 6.746, 2.373], [0.951, 9.203, 1.152], [9.134, 10.627, 0.657], [7.51, 5.307, 5.929], [0.31, 7.237, 6.358], [9.333, 7.799, 0.554], [7.092, 8.774, 9.774], [7.721, 2.341, 1.423], [7.632, 8.9, 2.83], [0.946, 5.228, 4.629], [3.339, 7.116, 9.278], [6.75, 10.463, 4.928], [2.15, 2.654, 3.574], [9.911, 2.539, 0.149], [1.038, 8.22, 9.473], [9.254, 9.916, 6.545], [4.515, 3.619, 2.567], [1.875, 9.486, 7.21], [8.879, 7.345, 8.264]], "Y": [[2.548, 4.894, 2.989], [5.197, 7.976, 10.44], [5.456, 2.01, 1.149], [0.169, 2.954, 4.783], [1.173, 7.614, 4.33], [6.796, 7.213, 7.044], [7.571, 1.686, 7.296]], "Zr": [[8.565, 9.543, 4.684], [2.045, 7.321, 0.647], [7.56, 2.534, 3.86], [8.155, 6.442, 9.947], [5.694, 5.293, 2.032], [10.3, 8.705, 7.659], [4.182, 2.328, 4.246]]}}, "structure_relaxed_by_dft": {"cubic_cell_side_angstrom": 10.631, "positions_angstrom": {"Al": [[7.617, 6.068, 4.339], [3.56, 5.584, 5.94], [7.428, 10.262, 10.587], [8.195, 3.59, 0.207], [4.846, 7.792, 4.404], [5.29, 10.236, 5.878], [2.375, 0.507, 6.668], [3.555, 9.762, 2.443], [10.295, 9.201, 0.002], [0.719, 9.975, 2.688], [0.693, 5.536, 6.372], [2.606, 8.65, 8.62], [2.749, 5.45, 8.93], [9.818, 4.863, 2.341], [6.116, 4.286, 6.319], [0.911, 3.754, 0.063], [6.482, 10.286, 2.965], [9.328, 1.508, 1.83], [4.574, 0.476, 8.644], [9.421, 1.1, 9.669], [3.129, 2.598, 9.397], [8.312, 7.55, 1.996], [2.031, 1.855, 2.008], [5.911, 4.446, 9.208], [0.41, 2.675, 7.644]], "O": [[2.19, 9.49, 3.517], [1.526, 5.442, 10.227], [3.997, 4.223, 9.177], [3.586, 4.089, 5.077], [7.954, 4.47, 9.31], [5.781, 0.311, 7.404], [1.092, 1.638, 6.328], [4.072, 9.501, 9.066], [3.511, 8.697, 1.058], [10.561, 4.062, 6.723], [1.435, 3.232, 8.943], [3.781, 0.564, 5.498], [8.706, 2.286, 5.455], [3.33, 6.843, 4.667], [7.62, 1.023, 9.509], [0.459, 1.041, 2.295], [4.638, 1.688, 9.871], [3.076, 1.285, 8.083], [8.46, 0.683, 3.222], [7.17, 4.514, 3.301], [2.294, 5.587, 7.192], [2.323, 2.632, 0.468], [6.914, 6.795, 1.099], [7.962, 7.697, 5.225], [9.034, 6.33, 3.143], [5.177, 8.477, 6.012], [6.174, 4.075, 0.354], [5.105, 5.704, 6.675], [5.822, 1.382, 3.25], [10.3, 9.132, 3.769], [5.962, 2.879, 5.264], [6.212, 3.389, 7.811], [0.774, 4.237, 1.805], [5.939, 6.594, 3.752], [4.944, 9.266, 3.397], [6.167, 10.439, 1.164], [3.93, 6.107, 1.433], [9.465, 3.228, 3.046], [10.168, 10.175, 9.155], [9.022, 5.059, 0.798], [3.487, 0.869, 2.176], [6.19, 6.275, 9.123], [9.596, 1.948, 8.171], [1.366, 6.741, 2.375], [0.937, 9.196, 1.163], [9.129, 10.621, 0.655], [7.499, 5.296, 5.927], [0.304, 7.239, 6.356], [9.333, 7.796, 0.557], [7.097, 8.758, 9.765], [7.719, 2.348, 1.42], [7.64, 8.892, 2.835], [0.944, 5.234, 4.624], [3.328, 7.108, 9.279], [6.739, 10.458, 4.917], [2.156, 2.656, 3.573], [9.913, 2.532, 0.158], [1.037, 8.223, 9.465], [9.173, 9.908, 6.592], [4.517, 3.622, 2.57], [1.876, 9.476, 7.195], [8.885, 7.337, 8.264]], "Y": [[2.557, 4.898, 2.99], [5.194, 7.968, 10.432], [5.452, 2.011, 1.148], [0.182, 2.952, 4.765], [1.18, 7.615, 4.337], [6.8, 7.214, 7.044], [7.582, 1.681, 7.293]], "Zr": [[8.56, 9.55, 4.694], [2.036, 7.327, 0.647], [7.554, 2.534, 3.859], [8.154, 6.436, 9.938], [5.697, 5.294, 2.031], [10.287, 8.703, 7.66], [4.183, 2.325, 4.244]]}}, "run_times": ["melt and quench on the learned potential PET-MAD-S 1.6 (with VASP's single points, to correct its pressure), 6 runs (98 to 101 atoms): 6,445 to 9,892 s each on 4 vCPUs (AMD EPYC).", "r²SCAN+rVV10 relaxation in VASP, 6 runs (98 to 101 atoms): 182 to 486 s each on 16 vCPUs (AMD EPYC, Intel Xeon).", "r²SCAN response to a field in VASP, 4 runs (98 to 101 atoms): 1,216 to 1,580 s each on 16 vCPUs (AMD EPYC).", "r²SCAN+rVV10 force constants in VASP, 4 runs (98 to 101 atoms): 576 to 770 s each on 16 vCPUs (AMD EPYC).", "r²SCAN+rVV10 elastic constants in VASP, 6 runs (98 to 101 atoms): 532 to 837 s each on 16 vCPUs (AMD EPYC, Intel Xeon).", "HSE06 levels in VASP, 4 runs (98 to 101 atoms): 164 to 246 s each on 16 vCPUs (AMD EPYC).", "r²SCAN optical spectrum in VASP, 4 runs (98 to 101 atoms): 543 to 967 s each on 16 vCPUs (AMD EPYC)."]}